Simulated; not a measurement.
{"formula": "InAl3P4", "space_group": "P-43m", "property": "a dopant's or impurity's charge states, levels and formation energy", "of": {"defect": "Pb on In's site"}, "series": ["Guests on In's site in InAl3P4 (P-43m)", "Pb on In's site in different crystals"], "results": {"r²SCAN": {"method": {"name": "r²SCAN supercell at one k-point, searched from several starting structures in PBEsol, corrected for its size, and set against HSE06's band edges, with the energies of the states that are stable or nearly so from a larger supercell of 96 atoms", "program": "VASP 6.6.1 for the supercells and the alignment of the band edges, and our DFT code for the host's permittivities, gap in HSE06 and competing phases, with our own scripts for the search, the relaxations and the size correction", "known_error": "As it's run here, 16 levels of single donors were 0.12 eV from measured ones on average, or 39% of their mean depth. It gave no value for 4 more, which may be the harder ones. The tests of the method as it's run here weren't blind: the calculation, and our rules for which values count, were refined after results on those cases had been seen, though nothing was fitted to them. With earlier builds and no larger supercell, a blind test missed our pass mark on 20 donors, whose depths were 0.15 eV from measured ones on average (75% of the mean depth). Formation energies were checked only for 8 interstitial 3d metals in Si, and were 0.43 eV (16%) from measured ones on average, and mostly too low.", "formation_energies": "They are VASP's, all raised by 0.01 eV, which is our DFT code's difference from it on single points at a charge of +1, each with its own elements. That is because VASP's PAW files here are lighter."}, "values": {"host_band_gap_in_HSE06_eV": 2.4, "stable_charges": [1, 0], "further_charges_may_be_stable": true, "transition_levels": [{"charges": "+1/0", "above_valence_band_eV": null, "below_conduction_band_eV": null}], "formation_energy_with_fermi_level_at_valence_band_top_eV": {"+1": -0.43, "0": null, "-1": 3.54}, "formation_energy_with_fermi_level_in_mid_gap_eV": 0.77, "growth_for_these_energies": {"favours_the_defect": "most", "chemical_potentials_from_elements_at_0_K_eV": {"Pb": -0.04, "In": -0.7}, "in_equilibrium_with": ["the phases into which the crystal would decompose, in its place", "solid Pb₃P₂ from Alexandria", "solid PbP₇ from the Materials Project", "solid InP from the Materials Project"]}, "unpaired_electrons": {"+1": 0, "0": 1}}, "bader_charges": {"method": "Bader's partition of r²SCAN's density in our DFT code, on VASP's structures and spins, in units of e. They are usually much smaller than formal charges.", "by_the_cell's_charge": {"+1": {"guest": 0.74, "atom_that_it_replaces": 0.95, "nearest_neighbours": [{"element": "P", "count": 4, "mean_charge": -1.69, "in_the_perfect_crystal": -1.89}]}}}, "second_code": {"method": "Our DFT code repeated the stable states in r²SCAN as single points on VASP's structures and spins, with its own PAW files and its own energies of the elements. It then searched each for a lower electronic state, with the spin free and the atoms held. The structures, the band edges, any change in a larger supercell and any hydrogen-like estimate are taken from the first calculation, so those aren't checked. For a localised carrier only the closed shell at its structure was repeated, since its energy is taken from that.", "formation_energy_from_the_elements_in_mid_gap": {"VASP_eV": 1.42, "dft_eV": 1.44, "difference_as_percent": 0.8}, "search_by_charge": {"+1": "It found no state more than 0.05 eV lower."}}}, "HSE06": {"method": {"name": "HSE06 supercell at one k-point, with the atoms relaxed from where r²SCAN left them after a search in PBEsol, and corrected for its size, with r²SCAN's changes of energy in a larger supercell of 96 atoms", "program": "Our DFT code, after the semilocal runs in VASP 6.6.1, with our own scripts for the search, the relaxations and the size correction", "known_error": "As it's run here, 19 levels of single donors were 0.10 eV from measured ones on average, or 32% of their mean depth. It gave no value for 1 more, which may be the harder ones. The tests of the method as it's run here weren't blind: the calculation, and our rules for which values count, were refined after results on those cases had been seen, though nothing was fitted to them. With an earlier build of VASP, no larger supercell and the atoms held, a blind test missed our pass mark on 20 donors, whose depths were 0.13 eV from measured ones on average (59% of the mean depth)."}, "values": {"host_band_gap_eV": 2.4, "stable_charges": [1, 0, -1], "further_charges_may_be_stable": true, "transition_levels": [{"charges": "+1/0", "above_valence_band_eV": 1.81, "below_conduction_band_eV": 0.59}, {"charges": "0/-1", "above_valence_band_eV": 2.22, "below_conduction_band_eV": 0.19}]}}, "DD-RSH-CAM": {"method": {"name": "DD-RSH-CAM supercell at one k-point, with the atoms relaxed from where r²SCAN left them after a search in PBEsol, and corrected for its size, with r²SCAN's changes of energy in a larger supercell of 96 atoms", "program": "Our DFT code, after the semilocal runs in VASP 6.6.1, with our own scripts for the search, the relaxations and the size correction", "known_error": "As it's run here, 20 levels of single donors were 0.15 eV from measured ones on average, or 50% of their mean depth, and mostly too deep. The tests of the method as it's run here weren't blind: the calculation, and our rules for which values count, were refined after results on those cases had been seen, though nothing was fitted to them. With an earlier build of VASP, no larger supercell and the atoms held, a blind test missed our pass mark on 17 donors, whose depths were 0.19 eV from measured ones on average (79% of the mean depth)."}, "values": {"host_band_gap_eV": 2.55, "stable_charges": [1, 0, -1], "further_charges_may_be_stable": true, "transition_levels": [{"charges": "+1/0", "above_valence_band_eV": 1.96, "below_conduction_band_eV": 0.59}, {"charges": "0/-1", "above_valence_band_eV": 2.35, "below_conduction_band_eV": 0.19}], "capture_of_a_carrier": {"charge_before": 0, "captures": "hole", "zero_phonon_line_eV": 1.96, "relaxation_energy_eV": 0.23, "mean_phonon_energy_meV": 41, "huang_rhys_factor": 5.6, "classical_barrier_to_nonradiative_capture_eV": 3.28, "emission_peak_if_radiative_eV": 1.73, "emission_width_at_300_K_eV": 0.28}}}}, "formation_energy_from_the_elements_in_mid_gap": {"about": "The guest comes from its element at 0 K, and any atom that it replaces returns to its own, so no compound limits their chemical potentials. The Fermi level is in the middle of HSE06's gap, and each method has its own lowest charge there. The elements have r²SCAN's structures and magnetic orders in each method, but for weak moments and moves worth under 0.05 eV, and any change that r²SCAN found in a larger supercell is added in each. Unless it's noted otherwise, the r²SCAN and rev-vdW-DF2 values are VASP's, shifted by our DFT code's difference from it on single points in r²SCAN. The HSE06 value comes from the same code and supercells as its levels, with no dispersion forces. The rev-vdW-DF2 value comes from single points in VASP on r²SCAN's structures and spins, at each charge within 0.5 eV of the lowest in r²SCAN. HSE06's and rev-vdW-DF2's formation energies haven't been checked against measurements.", "r²SCAN": {"program": "VASP, shifted towards our DFT code", "charge": 1, "energy_eV": 1.44}, "HSE06": {"program": "our DFT code", "charge": 1, "energy_eV": 1.44, "by_charge_with_fermi_level_at_valence_band_top_eV": {"+1": 0.24, "0": 2.05, "−1": 4.27}}, "rev-vdW-DF2": {"program": "VASP, shifted towards our DFT code", "charge": 1, "energy_eV": 1.36}, "agreement": {"on_the_sign": "they agree", "spread_eV": 0.08, "spread_as_percent_of_the_mean_size": 6}}, "explaining_quantities": {"about": "These are for the first supercell, and the charges that came out stable, except those whose energy is only an estimate. Each functional relaxes from the last one's structure, and stops once it's predicted to gain under 8 meV more (16 in r²SCAN, after its first step), so distances may be a few hundredths of an Å off its own minimum, or still the last one's. One k-point can split bonds that should be equal, by as much as 6% for a soft centre in a narrow gap, and so a splitting of that size doesn't show a real distortion. A guest's move off its site may be false too. Orbitals are Kohn–Sham ones at the supercell's one k-point, which misses the band edges, and count from that functional's own valence-band top with no correction for the cell's charge, so they aren't transition levels. The nearest atoms needn't all be bonded.", "host_band_edges_on_r²SCAN's_structure_with_the_mean_potentials_aligned": {"r²SCAN": {"valence_band_top_eV": 0.0, "conduction_band_bottom_eV": 2.06}, "HSE06": {"valence_band_top_eV": -0.28, "conduction_band_bottom_eV": 2.12}}, "host_static_permittivity_in_r²SCAN_principal_values": [10.2, 10.2, 10.2], "r²SCAN": {"moments_and_shares": "within VASP's atomic spheres", "nearest_atoms_of_the_replaced_atom_Å": {"P": [2.52, 2.52, 2.52, 2.52]}, "by_charge": {"+1": {"no_atom_moved_in_this_functional": true, "nearest_atoms_Å": {"P": [2.58, 2.58, 2.58, 2.58]}, "guest_off_its_site_Å": 0.0, "largest_move_of_a_host_atom_Å": 0.06, "the_cell's_moment_μB": 0, "highest_filled_orbital": {"eV": -0.49, "percent_on_the_guest": 1}, "lowest_empty_orbital": {"eV": 1.78, "percent_on_the_guest": 30}}, "0": {"is_settled": false, "nearest_atoms_Å": {"P": [2.67, 2.67, 2.67, 2.67]}, "guest_off_its_site_Å": 0.01, "largest_move_of_a_host_atom_Å": 0.15, "percent_of_the_trapped_carrier_on_the_guest": 27}}}, "HSE06": {"moments_and_shares": "Hirshfeld's and Voronoi's, in our DFT code", "nearest_atoms_of_the_replaced_atom_Å": {"P": [2.52, 2.52, 2.52, 2.52]}, "by_charge": {"+1": {"no_atom_moved_in_this_functional": true, "nearest_atoms_Å": {"P": [2.57, 2.57, 2.57, 2.58]}, "guest_off_its_site_Å": 0.0, "largest_move_of_a_host_atom_Å": 0.06, "the_cell's_moment_μB": 0, "highest_filled_orbital": {"eV": -0.53, "percent_on_the_guest": 0}, "lowest_empty_orbital": {"eV": 2.27, "percent_on_the_guest": 15}}, "0": {"no_atom_moved_in_this_functional": true, "nearest_atoms_Å": {"P": [2.65, 2.65, 2.65, 2.65]}, "guest_off_its_site_Å": 0.02, "largest_move_of_a_host_atom_Å": 0.14, "the_cell's_moment_μB": 1, "moment_on_the_guest_μB": 0.13, "highest_filled_orbital": {"eV": 1.74, "percent_on_the_guest": 15}, "lowest_empty_orbital": {"eV": 2.39, "percent_on_the_guest": 14}}, "-1": {"nearest_atoms_Å": {"P": [2.73, 2.74, 2.74, 2.74]}, "guest_off_its_site_Å": 0.03, "largest_move_of_a_host_atom_Å": 0.24, "the_cell's_moment_μB": 0, "highest_filled_orbital": {"eV": 1.82, "percent_on_the_guest": 14}, "lowest_empty_orbital": {"eV": 2.8, "percent_on_the_guest": 3}}}}, "DD-RSH-CAM": {"moments_and_shares": "Hirshfeld's and Voronoi's, in our DFT code", "nearest_atoms_of_the_replaced_atom_Å": {"P": [2.52, 2.52, 2.52, 2.52]}, "by_charge": {"+1": {"no_atom_moved_in_this_functional": true, "nearest_atoms_Å": {"P": [2.58, 2.58, 2.58, 2.58]}, "guest_off_its_site_Å": 0.0, "largest_move_of_a_host_atom_Å": 0.06, "the_cell's_moment_μB": 0, "highest_filled_orbital": {"eV": -0.53, "percent_on_the_guest": 0}, "lowest_empty_orbital": {"eV": 2.49, "percent_on_the_guest": 14}}, "0": {"no_atom_moved_in_this_functional": true, "nearest_atoms_Å": {"P": [2.65, 2.65, 2.65, 2.65]}, "guest_off_its_site_Å": 0.02, "largest_move_of_a_host_atom_Å": 0.14, "the_cell's_moment_μB": 1, "moment_on_the_guest_μB": 0.13, "highest_filled_orbital": {"eV": 1.77, "percent_on_the_guest": 15}, "lowest_empty_orbital": {"eV": 2.6, "percent_on_the_guest": 13}}, "-1": {"nearest_atoms_Å": {"P": [2.73, 2.73, 2.73, 2.73]}, "guest_off_its_site_Å": 0.03, "largest_move_of_a_host_atom_Å": 0.23, "the_cell's_moment_μB": 0, "highest_filled_orbital": {"eV": 1.87, "percent_on_the_guest": 14}, "lowest_empty_orbital": {"eV": 2.95, "percent_on_the_guest": 3}}}}}, "structure": {"host": {"relaxed_in": "r²SCAN", "relaxed_by": "our DFT code", "cell": {"a": 5.579}, "sites": [["In", "1a", 0, 0, 0], ["Al", "3c", 0, 0.5, 0.5], ["P", "4e", 0.261, 0.261, 0.261]], "starting_structure": "an ordered model of a disordered alloy, made by putting other elements into a structure from the Materials Project or the Crystallography Open Database and relaxing it with the learned potential PET-OMat"}, "defect_in_r²SCAN": {"supercell_vectors_Å": [[-5.579, -5.579, 5.579], [-5.579, 5.579, 5.579], [-5.579, 0.0, -11.159]], "the_16_nearest_atoms_from_the_guest_by_charge_Å": {"+1": [["P", -1.49, -1.48, 1.49], ["P", -1.49, 1.49, -1.49], ["P", 1.49, 1.49, 1.49], ["P", 1.5, -1.48, -1.49], ["Al", -0.03, -2.8, -2.81], ["Al", 0.03, -2.8, 2.81], ["Al", -2.81, -2.8, -0.03], ["Al", 2.81, -2.8, 0.03], ["Al", 0.02, 2.81, -2.81], ["Al", -2.81, 0.03, 2.81], ["Al", -2.81, -0.02, -2.81], ["Al", 2.81, 0.03, -2.81], ["Al", -0.01, 2.81, 2.81], ["Al", 2.81, -0.02, 2.81], ["Al", -2.81, 2.81, 0.02], ["Al", 2.81, 2.81, -0.02]], "0, not settled": [["P", -1.54, -1.53, 1.54], ["P", 1.54, -1.54, -1.54], ["P", 1.53, 1.55, 1.54], ["P", -1.54, 1.55, -1.53], ["Al", 2.81, 0.02, -2.8], ["Al", -2.81, 0.02, 2.8], ["Al", 2.81, -2.8, 0.0], ["Al", -0.01, -2.8, -2.81], ["Al", -2.81, -2.8, 0.0], ["Al", 0.0, -2.8, 2.82], ["Al", 2.81, 0.01, 2.81], ["Al", -2.81, 0.01, -2.81], ["Al", 0.0, 2.82, -2.81], ["Al", 2.81, 2.82, 0.0], ["Al", 0.0, 2.82, 2.81], ["Al", -2.81, 2.82, 0.0]]}}}, "notes": {"on all the methods": ["Charges from +1 to −1 were calculated, in a supercell of 48 atoms whose images lie 9.7 Å apart. There, at one mean-value k-point, away from Γ, VASP relaxed 21 defect structures with PBEsol, and then, with r²SCAN, the best at each charge that the defect held. A relaxation stops, often at its first step in the second functional, once it is predicted to gain under 4 meV more in the first or 8 meV in the second (16 after its first step), and that gain is counted. One that runs out of steps may have up to 50 meV left. The size correction (after Kumagai and Oba) uses a static permittivity of 10.2. Of the structures in PBEsol, 12 began from random distortions, at charges of +1, 0 and −1. Where PBEsol left other forms near the best there, the lowest few were relaxed in r²SCAN too. That stage found no clearly lower state that is counted.", "Spin–orbit coupling is left out, and could move a level in the 6p shell of Pb by half an eV or more, though hardly one in its 6s shell.", "Only the nearest neighbours are listed, so longer bonds may be left out.", "Every value leaves out spin–orbit coupling, which in r²SCAN narrows the host's gap by 0.04 eV (2%).", "The host was relaxed with its symmetry kept. On a coarser k-mesh that both codes took, VASP's gap with the supercell's PAW files differs from our DFT code's in HSE06 by +0.001 eV (+0.1%), and in DD-RSH-CAM by +0.004 eV (+0.1%).", "DD-RSH-CAM's share of exact exchange comes from the electronic permittivity in r²SCAN, and wasn't made self-consistent. Fitted to the screening in the random-phase approximation on r²SCAN's bands, its inverse range is 1.23 Å⁻¹.", "The search can still miss a lower structure. In 91 settled defects of a random sample, twelve further random starting structures at each charge that they held lowered the least energy at some Fermi level by over 0.1 eV in 11, in r²SCAN's first supercell. The median of those falls was 0.4 eV (17% of the gap), and the largest 1.9 eV. Counting unstable charges too, 27 of 424 states fell by over 0.1 eV. This record's values include no such further random structures.", "To scale any error here, 0.1 eV is 4.2% of this crystal's gap in HSE06. The tests and other runs of ours that the methods' notes cite mostly used earlier builds of the programs."], "on r²SCAN": ["Aligned by the mean electrostatic potential, HSE06's valence-band top lies 0.28 eV below r²SCAN's, and its conduction-band bottom 0.06 eV above r²SCAN's, whose gap is 2.06 eV with the supercell's settings. Unless it is said below, a deep level stays put while those edges move, so its depth changes by that edge's shift.", "With r²SCAN, VASP also relaxed the states that are stable or nearly so in a larger supercell, of 96 atoms whose images lie 13.7 Å apart, and corrected them likewise. That changed their energies by −0.01 eV at +1, −0.04 eV at 0, −0.06 eV at 0 with the electron trapped and −0.07 eV at −1. The results include those changes, while the structures and the relaxation that follows a capture are the first cell's. Any other charge takes the change of the nearest one that was repeated without a trapped carrier. Counting from the valence-band top, the first cell alone gave (+1/0) at 1.60 eV. Not all of that is settled.", "It isn't known whether the defect can turn negative.", "At a charge of +1, it has 4 P at 2.58 Å, where In had 4 P at 2.52 Å. At a charge of 0 the defect has the localised electron. 27% of its orbital is on one Pb, with 52% in all on four P nearby. The Pb's 4 bonds to P, of 2.58 Å, lengthen by 0.09 Å.", "These energies put the crystal 12 meV per atom above its competing phases of other formulas, which is within the functional's error, so it is taken as level with them, which narrows the chemical potentials' range or fixes them.", "The following capture's numbers are only for information, and aren't settled, since the energy of one of its two charges isn't. At a charge of 0 the defect can capture a hole from the valence-band top, which frees 1.56 eV. The atoms then move, by 1.3 amu^½ Å in mass-weighted distance, and give 0.25 eV to phonons, so the emission peaks at 1.31 eV. Of that relaxation, 0.05 eV is the correction for the cell's size, mostly for the ions' polarisation beyond it. The motion and its forces are only those within the cell. By the forces that set off that motion, the phonons' mean energy is 40 meV, and so the Huang–Rhys factor is 6.1. That makes the band 0.23 eV wide at half its height in the cold, and 0.29 eV at 300 K. The two states' parabolas cross 1.8 eV up, which is the classical barrier to capture without light. Any error in HSE06's gap passes into these energies.", "At a charge of 0 the electron is loosely trapped. In our tests such ones came out up to 1.1 eV deeper than in HSE06, so that charge's energy and levels aren't settled.", "These numbers aren't settled, and are only for information. With the Fermi level at the valence-band top, the formation energy came out at 1.12 eV at a charge of 0. A localised carrier's energy is from an orbital of the distorted cell without it, and moves with its band edge from r²SCAN to HSE06. Counted from the valence-band top, the runs put the level (+1/0) at 1.56 eV.", "With the Fermi level less than 0.43 eV above the valence-band top its energy is below zero, so it would form until it had pushed the Fermi level back.", "HSE06 often makes so wide a gap too narrow, by a few tenths of an eV or, in the widest, by over 2 eV, so levels may lie further from one edge or both than is given, and one just inside the true gap may be missed. The edges' error also passes into the formation energies of charged states, and of those with a shallow or localised carrier.", "The chemical potentials rest on energies at 0 K in r²SCAN, by our DFT code, of the elements, the host and any competing phases, each relaxed within its symmetry and searched for lower magnetic states in small cells. Those phases were picked from lists of known and predicted crystals by earlier calculations and learned potentials' estimates, so one may have been missed. Unmeasured cells that seem to be only the host with a little of the guest weren't counted.", "The potentials depend on a compound of which our lists have no measured structure. If it isn't really so stable, the defect would usually cost less."], "on HSE06": ["Our DFT code then relaxed the perfect cell and four of the defect's structures in HSE06, on the same lattice. The perfect cell's atoms moved by up to 0.01 Å, which gained 0.00 eV, and the defect's structures were given the same moves beforehand. The valence-band top and the gap of 2.40 eV are HSE06's by our DFT code for the crystal's own cell, whose atoms were relaxed likewise, but on a k-mesh and with its symmetry kept. That hardly changed the gap.", "At each structure's end our DFT code searched for a lower electronic state, with the net spin free. The atoms were held in that search, so it can miss a state that is lower only once they have moved. For the states that count it found none more than 0.03 eV lower.", "With r²SCAN, VASP also relaxed the states that are stable or nearly so in a larger supercell, of 96 atoms whose images lie 13.7 Å apart, and corrected them likewise. That changed their energies by −0.01 eV at +1, −0.06 eV at 0 and −0.07 eV at −1. HSE06 wasn't run in that cell, and its energies at those charges are given the same changes. Any other charge takes the change of the nearest one that was repeated without a trapped carrier. Where its own electron is spread and not trapped, that state takes the change of the one without it.", "Counting from the valence-band top, the study from r²SCAN's energies, in the same gap, has (+1/0) at 1.56 eV. That study's energy at a charge of 0 isn't plain r²SCAN's, whose self-interaction tends to spread a carrier. The trapped electron's energy is taken from its orbital, as calculated in the same structure without that carrier. Not all of that study's levels are settled.", "At a charge of +1, it has 4 P at 2.57 Å, where In had 4 P at 2.52 Å. At a charge of 0, with one unpaired electron and 66% of the atoms' spin on four P and one Pb, it has 4 P at 2.65 Å, where In had 4 P at 2.52 Å. At a charge of −1, it has 4 P at 2.74 Å, where In had 4 P at 2.52 Å.", "The defect's own relaxation in HSE06 gained 0.00 eV at +1, 0.00 eV at 0 and 0.00 eV at −1. With self-interaction taken out, the study in r²SCAN traps an electron 0.84 eV from the conduction-band bottom, at a charge of 0. Methods can differ by half an eV or more on such a carrier, even on one structure.", "Of that relaxation, 0.05 eV is the correction for the cell's size, mostly for the ions' polarisation beyond it. The motion and its forces are only those within the cell. By the forces that set off that motion, the phonons' mean energy is 41 meV, and so the Huang–Rhys factor is 5.4. That makes the band 0.22 eV wide at half its height in the cold, and 0.28 eV at 300 K. The two states' parabolas cross 2.9 eV up, which is the classical barrier to capture without light. Any error in HSE06's gap passes into these energies. Stiff modes rule the phonons' mean energy, so the Huang–Rhys factor is a lower bound. This hybrid's light, as it's calculated here, wasn't checked against measurement.", "No starting structure put a second electron into the first one's distortion, so a state with two may lie lower than any here, which would deepen its level or add one.", "HSE06 often makes so wide a gap too narrow, by a few tenths of an eV or, in the widest, by over 2 eV, so levels may lie further from one edge or both than is given, and one just inside the true gap may be missed."], "on DD-RSH-CAM": ["Our DFT code then relaxed the perfect cell and four of the defect's structures in DD-RSH-CAM, on the same lattice. The perfect cell's atoms hardly moved. The valence-band top and the gap of 2.55 eV are DD-RSH-CAM's by our DFT code for the crystal's own cell, whose atoms were relaxed likewise, but on a k-mesh and with its symmetry kept. That hardly changed the gap. DD-RSH-CAM's share of exact exchange falls from 100% at short range to 13% at long range, which is the inverse of the crystal's electronic permittivity, and is half way between at 0.4 Å.", "At each structure's end our DFT code searched for a lower electronic state, with the net spin free. The atoms were held in that search, so it can miss a state that is lower only once they have moved. For the states that count it found none more than 0.03 eV lower.", "With r²SCAN, VASP also relaxed the states that are stable or nearly so in a larger supercell, of 96 atoms whose images lie 13.7 Å apart, and corrected them likewise. That changed their energies by −0.01 eV at +1, −0.06 eV at 0 and −0.07 eV at −1. DD-RSH-CAM wasn't run in that cell, and its energies at those charges are given the same changes. Any other charge takes the change of the nearest one that was repeated without a trapped carrier. Where its own electron is spread and not trapped, that state takes the change of the one without it.", "As the Fermi level rises through the gap, the defect's charge goes from +1 to 0, then −1. (+1/0) lies 1.96 eV above the valence-band top and 0.59 eV below the conduction-band bottom. (0/−1) lies 2.35 eV above the valence-band top and 0.19 eV below the conduction-band bottom.", "Counting from the valence-band top, the study from r²SCAN's energies, in HSE06's gap of 2.4 eV, has (+1/0) at 1.56 eV. That puts (+1/0) 0.84 eV below HSE06's conduction-band bottom. That study's energy at a charge of 0 isn't plain r²SCAN's, whose self-interaction tends to spread a carrier. The trapped electron's energy is taken from its orbital, as calculated in the same structure without that carrier. Not all of that study's levels are settled.", "At a charge of +1, it has 4 P at 2.58 Å, where In had 4 P at 2.52 Å. At a charge of 0, with one unpaired electron and 65% of the atoms' spin on four P and one Pb, it has 4 P at 2.65 Å, where In had 4 P at 2.52 Å. At a charge of −1, it has 4 P at 2.73 Å, where In had 4 P at 2.52 Å.", "The defect's own relaxation in DD-RSH-CAM gained 0.00 eV at +1, 0.00 eV at 0 and 0.00 eV at −1. With self-interaction taken out, the study in r²SCAN traps an electron 0.84 eV from the conduction-band bottom, at a charge of 0. Methods can differ by half an eV or more on such a carrier, even on one structure.", "At a charge of 0 the defect can capture a hole from the valence-band top, which frees 1.96 eV. The atoms then move, by 1.1 amu^½ Å in mass-weighted distance, and give 0.23 eV to phonons, so the emission peaks at 1.73 eV. Of that relaxation, 0.05 eV is the correction for the cell's size, mostly for the ions' polarisation beyond it. The motion and its forces are only those within the cell. By the forces that set off that motion, the phonons' mean energy is 41 meV, and so the Huang–Rhys factor is 5.6. That makes the band 0.23 eV wide at half its height in the cold, and 0.28 eV at 300 K. The two states' parabolas cross 3.3 eV up, which is the classical barrier to capture without light. Any error in DD-RSH-CAM's gap passes into these energies. Stiff modes rule the phonons' mean energy, so the Huang–Rhys factor is a lower bound. This hybrid's light, as it's calculated here, wasn't checked against measurement.", "No starting structure put a second electron into the first one's distortion, so a state with two may lie lower than any here, which would deepen its level or add one."]}, "run_times": ["HSE06 single point, with a search for lower states, in our DFT code, 2 runs (48 atoms): 29 to 54 s each on 8 vCPUs (AMD EPYC).", "HSE06 relaxation, with a search for lower states, in our DFT code, 5 runs (48 atoms): 34 to 253 s each on 8 vCPUs (AMD EPYC, Intel Xeon).", "HSE06 band edges of the host in our DFT code, 2 runs (8 atoms): 5 to 9 s each on 16 vCPUs (AMD EPYC).", "HSE06 relaxation of the host's own cell in our DFT code (8 atoms): 13 s on 8 vCPUs (AMD EPYC).", "DD-RSH-CAM single point, with a search for lower states, in our DFT code, 2 runs (48 atoms): 36 to 67 s each on 8 vCPUs (AMD EPYC).", "DD-RSH-CAM relaxation, with a search for lower states, in our DFT code, 5 runs (48 atoms): 33 to 649 s each on 8 vCPUs (AMD EPYC, Intel Xeon).", "DD-RSH-CAM band edges of the host in our DFT code, 2 runs (8 atoms): 6 to 10 s each on 16 vCPUs (AMD EPYC).", "DD-RSH-CAM relaxation of the host's own cell in our DFT code (8 atoms): 36 s on 8 vCPUs (Intel Xeon).", "HSE06 single point of a reference in our DFT code, 2 runs (1 atoms): 15 s each on 8 vCPUs (AMD EPYC).", "r²SCAN single point, with a search for lower states, in our DFT code, 3 runs (48 atoms): 22 to 29 s each on 8 vCPUs (AMD EPYC, Intel Xeon).", "r²SCAN single point of a reference in our DFT code, 2 runs (1 atoms): 4 to 6 s each on 8 vCPUs (AMD EPYC)."]}